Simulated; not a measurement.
{"formula": "HgCdTe2", "space_group": "Pbcn", "property": "dielectric response", "method": {"name": "r²SCAN perturbation theory for the field, and r²SCAN+rVV10 finite displacements for the vibrations, at 0 K", "program": "dft", "known_error": "In our tests against measurements, in r²SCAN, electronic permittivities of main-group and closed-shell compounds were typically 4% too high (65 crystals), and static ones under 20 were 4% off (85, mostly measured at room temperature)."}, "notes": ["In our tests on crystals that have gaps under 1.5 eV and no Pb or Bi, the electronic permittivity was up to 40% off.", "The indices and the reflectance, at normal incidence, hold well below the gap and above the vibrations, and the polarisability is by Clausius and Mossotti's relation. A single permittivity is a mean over directions, and the single index and the reflectance follow from the mean electronic permittivity. The principal indices are listed lowest first, and the birefringence is their spread.", "Tensors have x along a and y in the plane of a and b, and a Born tensor is that of the atom at its site's listed position, with a row for each direction of the field.", "The listed frequencies are harmonic, at Γ and transverse, with each degenerate set given once. Stability away from Γ wasn't calculated.", "The values leave out spin–orbit coupling.", "The remaining notes are on the crystal's structure and ground state.", "Without spin–orbit coupling, a narrow gap in r²SCAN+rVV10 of a compound of Sb, Te, Hg or Tl can be too wide as well as too narrow.", "With spin–orbit coupling a gap in r²SCAN+rVV10 is usually too narrow, so it needn't be nearer the real one than the gap without."], "caution": "Some of these results are doubtful; see the notes after them.", "values": {"static_permittivity": 14.2, "electronic_permittivity": 8.83, "ionic_permittivity": 5.36, "refractive_index": 2.97, "principal_refractive_indices": [2.752, 3.056, 3.093], "birefringence": 0.341, "reflectance_below_the_gap": 0.246, "electronic_polarisability_Å3_per_formula_unit": 22.9, "static_permittivity_tensor": [[13.6, 0, 0], [0, 14.2, 0], [0, 0, 14.8]], "electronic_permittivity_tensor": [[9.34, 0, 0], [0, 7.57, 0], [0, 0, 9.57]], "born_charges_e": [{"site": "Hg", "mean": 1.72, "tensor": [[1.64, 0, 0.8], [0, 1.57, 0], [0.57, 0, 1.96]]}, {"site": "Cd", "mean": 2.16, "tensor": [[2.2, 0, 0.82], [0, 2.0, 0], [-0.58, 0, 2.28]]}, {"site": "Te", "mean": -1.94, "tensor": [[-1.92, -0.47, -0.27], [-0.38, -1.78, -0.12], [-0.34, 0.07, -2.12]]}], "infrared_active_frequencies_cm-1": [27, 30, 43, 43, 45, 56, 58, 113, 118, 119, 125, 127, 130, 144, 193, 193], "permittivity_that_each_adds": [0.69, 0.48, 1.65, 0.0, 0.0, 0.1, 0.0, 0.12, 0.51, 0.73, 0.1, 0.35, 0.33, 0.11, 0.1, 0.11], "other_optical_frequencies_cm-1": [15, 22, 32, 33, 34, 38, 41, 44, 45, 46, 49, 51, 58, 60, 96, 105, 114, 120, 123, 129, 130, 131, 131, 138, 138, 139, 151, 193, 194], "highest_polar_longitudinal_frequency_cm-1": 197}, "structure": {"cell": {"a": 6.35, "b": 12.985, "c": 6.426}, "sites": [["Hg", "4c", 0, 0.0954, 0.25], ["Cd", "4c", 0, 0.7462, 0.25], ["Te", "8d", 0.2117, 0.3828, 0.0476]], "relaxed_in": "r²SCAN+rVV10", "starting_structure": "a calculated one from the Alexandria database"}, "ground_state": {"method": "r²SCAN+rVV10", "program": "dft", "energy_above_hull_meV_per_atom": 29, "magnetic_order": "none"}, "notes_on_the_results": {"notes": ["Light that passes straight through the layers has indices of 3.056 and 3.093, which differ by 0.037. The least direct gap is only 1.05 eV in r²SCAN+rVV10, whose gaps are usually too narrow, so the electronic permittivity and the figures that grow with it may be too large. In our tests r²SCAN's ε∞ was 7% above measurement in GaAs, but 29% in Cu₂O, whose band edge has d states.", "For a field straight across the layers the static permittivity is 14.2. Of the 5.36 that the ions add to the mean permittivity, 1.65 comes from the vibration at 43 cm⁻¹ (kinetic energy 64% Hg and 29% Te), 0.73 from that at 119 cm⁻¹ (54% Cd and 45% Te) and 0.69 from that at 27 cm⁻¹ (67% Hg and 26% Te). The polar vibrations' mean frequency, weighted by what each adds and taken over inverse squares, is 46 cm⁻¹.", "The lowest optical vibration's kinetic energy is 50% Hg and 43% Te, and the highest one's 53% Hg and 46% Te.", "The lowest frequency is too near zero to tell whether the crystal would distort, since for such a vibration a real one under 20 cm⁻¹ can't be told from an imaginary one.", "The structure's symmetry forbids piezoelectricity.", "The remaining notes are on the crystal's structure and ground state.", "The crystal's relaxation began in space group P2_1/c with 16 atoms in the primitive cell, and ended within 0.03 Å of the higher symmetry of space group Pbcn.", "Another structure of this formula, one from the Materials Project in space group R3m, lies 25 meV per atom below the crystal.", "The ground state's band edges weren't searched for again with spin–orbit coupling, so its gap with that may be too wide."]}, "run_times": {"this_property": ["r²SCAN+rVV10 finite-difference Γ-point phonons with their ground state (16 atoms, 48 k-points): 12 min on 16 vCPUs (Intel Xeon).", "r²SCAN DFPT permittivity and Born charges with their ground state (16 atoms, 48 k-points, 196-point k-mesh for the density and further k-points of its own for the field's response): 6.0 min on 16 vCPUs (AMD EPYC).", "Together these used 4.7 vCPU-hours."]}}